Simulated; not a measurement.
{"series": "The dislocations of AlN, each in its lowest form found", "what_changes": "the dislocation", "about": "These values are gathered from the members' own records, and the series may have further members that aren't given here. A pair of members is compared in the methods that have both. The methods disagree on it if two put it in opposite orders, each by more than any stated margin, and it's otherwise too close to tell if one is within that margin. Signs are counted likewise. A percentage is null where the mean size is within the margin. Agreement between methods doesn't show that they're right.", "quantities": [{"quantity": "the excess energy in that array, in eV for each Å of line", "methods_and_checks": ["Plane-wave PAW DFT, on periodic arrays of dislocations 1 to 4 nm apart. r²SCAN relaxed the structures, and the other methods are single points. This kind of calculation missed its check against measurements. Only 4 of 11 HSE06 level depths were within a factor of 1.5 (median error 61%), and those of partials in CdTe, ZnSe and GaN, which charge each other in these cells, were 680–850% too deep. r²SCAN matched 9 of 11 imaged forms, no better than guessing, missing AlN's edge and GaN's mixed core. Two spacings in CdTe were 1% and 11% too wide. Energies and bond lengths are unchecked."], "members": [{"member": "basal 30° Shockley partial", "note": "In r²SCAN this cell has little or no gap, so its energy and structure may depend on the few k-points along the line, and a hybrid's gap or moments there can be false.", "r²SCAN": 1.004, "HSE06": 1.028, "dielectric-dependent r²SCAN hybrid": 1.075}, {"member": "basal 90° Shockley partial", "note": "A core is split or spread over 5 Å, so its parts lie nearer to the other dislocation than its middle does, and its energy depends on this cell more than a compact one's.", "r²SCAN": 1.575, "HSE06": 1.593, "dielectric-dependent r²SCAN hybrid": 1.644}, {"member": "perfect basal screw dislocation", "r²SCAN": 1.557, "HSE06": 1.543, "dielectric-dependent r²SCAN hybrid": 1.644}, {"member": "Frank–Shockley partial", "r²SCAN": 2.5, "HSE06": 2.481, "dielectric-dependent r²SCAN hybrid": 2.578}, {"member": "threading edge (a-type) dislocation", "note": "Electron microscopy shows an 8 ring (Tokumoto et al., 2009, as quoted in arXiv:2511.08330), but in r²SCAN that start relaxed to a 4 ring. ", "r²SCAN": 2.706, "HSE06": 2.675, "dielectric-dependent r²SCAN hybrid": 2.788}, {"member": "threading screw (c-type) dislocation", "r²SCAN": 4.407, "HSE06": 4.371, "dielectric-dependent r²SCAN hybrid": 4.556}, {"member": "threading mixed (a+c) dislocation", "note": "A core is split or spread over 8 Å, so its parts lie nearer to the other dislocation than its middle does, and its energy depends on this cell more than a compact one's. The lowest form is in two parts, which the subtracted elastic energy takes as one thin line. ", "r²SCAN": 4.32, "HSE06": 4.265, "dielectric-dependent r²SCAN hybrid": 4.455}], "agreement": {"margin": 0.005, "all methods": {"on_each_member's_sign": {"agree": 7, "disagree": 0}, "on_each_pair's_order": {"agree": 20, "disagree": 0, "too_close_to_tell": 1}}, "HSE06 against r²SCAN": {"on_each_member's_sign": {"agree": 7, "disagree": 0}, "on_each_pair's_order": {"agree": 21, "disagree": 0}, "mean_difference": -0.0161, "mean_absolute_difference_as_percent_of_the_mean_size": 1.1, "mean_absolute_difference_in_changes_between_members_as_percent_of_their_mean_size": 2.1}, "dielectric-dependent r²SCAN hybrid against r²SCAN": {"on_each_member's_sign": {"agree": 7, "disagree": 0}, "on_each_pair's_order": {"agree": 20, "disagree": 0, "too_close_to_tell": 1}, "mean_difference": 0.0959, "mean_absolute_difference_as_percent_of_the_mean_size": 3.7, "mean_absolute_difference_in_changes_between_members_as_percent_of_their_mean_size": 2.2}}}, {"quantity": "how far the array's Kohn–Sham gap lies below the crystal's, in eV", "methods_and_checks": ["Plane-wave PAW DFT, on periodic arrays of dislocations 1 to 4 nm apart. r²SCAN relaxed the structures, and the other methods are single points. This kind of calculation missed its check against measurements. Only 4 of 11 HSE06 level depths were within a factor of 1.5 (median error 61%), and those of partials in CdTe, ZnSe and GaN, which charge each other in these cells, were 680–850% too deep. r²SCAN matched 9 of 11 imaged forms, no better than guessing, missing AlN's edge and GaN's mixed core. Two spacings in CdTe were 1% and 11% too wide. Energies and bond lengths are unchecked."], "members": [{"member": "basal 30° Shockley partial", "note": "In r²SCAN this cell has little or no gap, so its energy and structure may depend on the few k-points along the line, and a hybrid's gap or moments there can be false.", "r²SCAN": 4.91, "HSE06": 5.36, "dielectric-dependent r²SCAN hybrid": 5.32}, {"member": "basal 90° Shockley partial", "note": "A core is split or spread over 5 Å, so its parts lie nearer to the other dislocation than its middle does, and its energy depends on this cell more than a compact one's.", "r²SCAN": 3.78, "HSE06": 3.75, "dielectric-dependent r²SCAN hybrid": 3.69}, {"member": "perfect basal screw dislocation", "r²SCAN": 0.59, "HSE06": 0.58, "dielectric-dependent r²SCAN hybrid": 0.59}, {"member": "Frank–Shockley partial", "r²SCAN": 3.85, "HSE06": 3.91, "dielectric-dependent r²SCAN hybrid": 3.97}, {"member": "threading edge (a-type) dislocation", "note": "Electron microscopy shows an 8 ring (Tokumoto et al., 2009, as quoted in arXiv:2511.08330), but in r²SCAN that start relaxed to a 4 ring. ", "r²SCAN": 1.66, "HSE06": 1.61, "dielectric-dependent r²SCAN hybrid": 1.68}, {"member": "threading screw (c-type) dislocation", "r²SCAN": 2.16, "HSE06": 2.1, "dielectric-dependent r²SCAN hybrid": 2.18}, {"member": "threading mixed (a+c) dislocation", "note": "A core is split or spread over 8 Å, so its parts lie nearer to the other dislocation than its middle does, and its energy depends on this cell more than a compact one's. The lowest form is in two parts, which the subtracted elastic energy takes as one thin line. ", "r²SCAN": 1.61, "HSE06": 1.57, "dielectric-dependent r²SCAN hybrid": 1.62}], "agreement": {"margin": 0.03, "all methods": {"on_each_member's_sign": {"agree": 7, "disagree": 0}, "on_each_pair's_order": {"agree": 21, "disagree": 0}}, "HSE06 against r²SCAN": {"on_each_member's_sign": {"agree": 7, "disagree": 0}, "on_each_pair's_order": {"agree": 21, "disagree": 0}, "mean_difference": 0.0457, "mean_absolute_difference_as_percent_of_the_mean_size": 3.8, "mean_absolute_difference_in_changes_between_members_as_percent_of_their_mean_size": 9.1}, "dielectric-dependent r²SCAN hybrid against r²SCAN": {"on_each_member's_sign": {"agree": 7, "disagree": 0}, "on_each_pair's_order": {"agree": 21, "disagree": 0}, "mean_difference": 0.07, "mean_absolute_difference_as_percent_of_the_mean_size": 3.6, "mean_absolute_difference_in_changes_between_members_as_percent_of_their_mean_size": 8.9}}}]}